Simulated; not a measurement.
{"formula": "Mg2TeS4", "space_group": "Fdd2", "property": "Bader charges", "method": {"name": "r²SCAN, with Bader's analysis of the density", "program": "our DFT code", "known_error": "In our tests on over 100 crystals, our DFT code's and VASP's mean charges of an element differed by 0.01 e in the median, and by about 0.3 e at most, in perchlorates, where our DFT code's match a calculation with all the electrons."}, "notes": ["A Bader charge is not an oxidation state: in a salt it's usually smaller, and in an alloy it also counts how the atoms share the space.", "Our own script averages the atoms' charges, and gives any maximum of the density on a bond between two like atoms of a non-metal or metalloid to those atoms.", "The values leave out spin–orbit coupling.", "The remaining notes are on the crystal's structure and ground state.", "The gap in r²SCAN is typically 20 to 30% too narrow, by our tests.", "With spin–orbit coupling a gap in r²SCAN is usually too narrow, so it needn't be nearer the real one than the gap without."], "structure": {"cell": {"a": 12.278, "b": 13.174, "c": 7.473}, "sites": [["Mg", "16b", 0.026, 0.245, 0], ["Te", "8a", 0, 0, 0.2184], ["S", "16b", 0.1126, 0.3324, 0.2686], ["S", "16b", 0.122, 0.3379, 0.7459]], "relaxed_in": "r²SCAN", "starting_structure": "a calculated one from the Alexandria database"}, "values": {"mean_charges_e": {"Mg": 1.7, "Te": 1.3, "S": -1.18}, "mean_basin_volumes_Å3": {"Mg": 6.0, "Te": 19.0, "S": 30.0}}, "ground_state": {"method": "r²SCAN", "program": "our DFT code", "energy_above_hull_meV_per_atom": 92, "magnetic_order": "none"}, "run_times": {"this_property": ["Our DFT code, r²SCAN single point with Bader charges (14 atoms, 135 k-points): 30 s on 4 vCPUs (AMD EPYC)."]}}